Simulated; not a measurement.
{"film": "amorphous InGaZnO₄", "defect": "none", "method": "Plane-wave PAW DFT in VASP 6.6.1, with the potentials In_d, Ga_d_GW, Zn, O and H, at 450 eV, in a periodic amorphous cell of about 72 metal atoms, made self-consistent at the one k-point (¼, ¼, ¼). Each run begins with a rough one in PBEsol, which in a charged cell gives a BRMIX warning, as it starts from neutral atoms. Every run is a single point at a structure that r²SCAN relaxed in our DFT code, in a cell that a learned potential had quenched. The O K edge is the absorption of X-rays by one O's 1s electron, in the dipole approximation, as the mean of three polarisations. The cell is made self-consistent, without spin, with a whole 1s electron or half of one taken from that O and from the cell, in the meta-GGA r²SCAN or LAK. With that density held, the empty levels are found at four special k-points. A line's energy is its level, plus the cost in total energy of the whole hole in the same functional, plus one constant for each method, which puts crystalline ZnO's highest peak at 537.6 eV, the median of seven published spectra, which span 1.1 eV. Lines are Gaussians, 1 eV wide at half height, and there are no vibrations or excitations of a second electron. Everything is for 528 to 548 eV. The edge is where the cross-section first reaches 0.25 Mb, the mean energy is weighted by it, and a peak is a maximum that stands out by 3% of the highest. An initial-state shift is the depth of r²SCAN's 1s level with no hole, less the mean in the perfect cell. The O were drawn at random. In, Ga and Zn count as bonded to O within 2.65, 2.35 and 2.5 Å, and to H within 2.45, 2.2 and 2.25, and H to O within 1.3.", "film's_making": "The film is modelled by 8 cubic, periodic and stoichiometric cells of 168 atoms, with no surface and no hydrogen of their own. A learned potential cooled each from a melt, at 10 K/ps from 1,900 to 700 K, at no pressure. r²SCAN relaxed the cells to zero pressure, though a cube keeps a shear stress of about 1 GPa, and aged them: it put a vacancy (neutral, and +2) or a proton at each O, or a hydride beside each metal atom, relaxed, undid that and relaxed again, and kept any form that was over 0.04 eV lower with no O–O or metal–metal bond. A wider search can still find lower ones. A sputtered or ALD film isn't made so, and its structure may differ.", "known_errors": "At three sites in r²SCAN with a whole hole, a 3×3×3 mesh in place of the four k-points changed the cross-section by 1% on average, and moved the edge and peaks by at most 0.1 eV, though a faint peak can come or go. No larger cell was tried, and no second code has repeated a spectrum.", "lab_check": "Six measured peaks of crystalline β-Ga₂O₃, In₂O₃ and Mg(OH)₂ were compared with our nearest ones. On the scale that we had fixed beforehand, from the highest peaks of ZnO and MgO, r²SCAN's with a whole hole were 1.0 eV off on average, or 30% of the peaks' spacing, which misses our bar of 15%. That matched different peaks of MgO, so after seeing the spectra we set the scale here on ZnO alone. On it the miss is 0.5 eV (15%) with a whole hole in either functional, which is no fresh test. Half a hole does as well on the oxides, but gives no separate first peak in the hydroxide. The heights weren't checked, and we found no measured spectrum of a film like these or of a defect.", "series": "O K edges: perfect cells of amorphous InGaZnO₄", "cell": {"name": "cell 4", "atoms": "In24 Ga24 Zn24 O96", "side_Å": 12.96, "film's_density_g/cm³": 5.84}, "atoms": [{"O": "atom 133", "neighbours_(and_how_many_O_each_metal_has)": "Ga at 1.82 Å (4 O), Zn at 1.93 Å (4 O), In at 2.11 Å (5 O)", "initial-state_shift_in_r²SCAN_eV": -0.17, "cross-section_in_Mb_at_every_0.5_eV_from_528_eV": {"r²SCAN, whole hole": "0.00 0.00 0.00 0.00 0.00 0.01 0.02 0.08 0.20 0.39 0.63 0.81 0.88 0.89 0.96 1.05 1.00 0.93 0.83 0.72 0.69 0.71 0.67 0.56 0.44 0.40 0.38 0.37 0.39 0.40 0.35 0.32 0.35 0.41 0.44 0.43 0.42 0.40 0.36 0.33 0.33"}, "peaks_in_eV_(and_Mb)": {"r²SCAN, whole hole": "535.5 (1.05), 542.3 (0.40), 545.0 (0.44)", "r²SCAN, half a hole": "536.4 (1.26), 541.9 (0.52), 544.6 (0.51)", "LAK, whole hole": "535.5 (1.05), 538.5 (0.69), 545.1 (0.45)"}, "edge_eV": {"r²SCAN, whole hole": 532.14, "r²SCAN, half a hole": 532.14, "LAK, whole hole": 532.11}, "mean_energy_eV": {"r²SCAN, whole hole": 538.62, "r²SCAN, half a hole": 538.94, "LAK, whole hole": 538.57}}, {"O": "atom 126", "neighbours_(and_how_many_O_each_metal_has)": "In at 2.08 Å (5 O), In at 2.11 Å (5 O), In at 2.14 Å (6 O)", "initial-state_shift_in_r²SCAN_eV": -0.42, "cross-section_in_Mb_at_every_0.5_eV_from_528_eV": {"r²SCAN, whole hole": "0.00 0.00 0.00 0.00 0.01 0.06 0.19 0.39 0.62 0.82 0.84 0.77 0.68 0.69 0.69 0.66 0.68 0.75 0.83 0.78 0.72 0.69 0.65 0.59 0.52 0.45 0.36 0.33 0.35 0.34 0.29 0.24 0.23 0.24 0.26 0.28 0.30 0.33 0.36 0.38 0.38"}, "peaks_in_eV_(and_Mb)": {"r²SCAN, whole hole": "532.8 (0.85), 534.8 (0.70), 537.1 (0.83), 542.2 (0.36)", "r²SCAN, half a hole": "533.0 (0.88), 536.8 (0.95)", "LAK, whole hole": "532.7 (0.81), 537.0 (0.79), 542.1 (0.36)"}, "edge_eV": {"r²SCAN, whole hole": 531.16, "r²SCAN, half a hole": 531.03, "LAK, whole hole": 531.11}, "mean_energy_eV": {"r²SCAN, whole hole": 538.0, "r²SCAN, half a hole": 538.14, "LAK, whole hole": 537.96}}, {"O": "atom 113", "neighbours_(and_how_many_O_each_metal_has)": "Ga at 1.86 Å (4 O), Ga at 1.90 Å (4 O), Ga at 2.00 Å (5 O)", "initial-state_shift_in_r²SCAN_eV": 0.45, "cross-section_in_Mb_at_every_0.5_eV_from_528_eV": {"r²SCAN, whole hole": "0.00 0.00 0.00 0.00 0.00 0.00 0.00 0.02 0.07 0.19 0.38 0.62 0.84 0.97 1.15 1.16 0.95 0.80 0.84 0.88 0.84 0.73 0.68 0.67 0.65 0.62 0.62 0.59 0.50 0.44 0.43 0.40 0.38 0.36 0.33 0.32 0.34 0.36 0.36 0.37 0.36"}, "peaks_in_eV_(and_Mb)": {"r²SCAN, whole hole": "535.2 (1.19), 537.5 (0.88)", "r²SCAN, half a hole": "535.3 (1.12), 537.6 (1.11)", "LAK, whole hole": "535.3 (1.17), 537.3 (0.83)"}, "edge_eV": {"r²SCAN, whole hole": 532.69, "r²SCAN, half a hole": 532.81, "LAK, whole hole": 532.65}, "mean_energy_eV": {"r²SCAN, whole hole": 538.9, "r²SCAN, half a hole": 539.31, "LAK, whole hole": 538.89}}, {"O": "atom 153", "neighbours_(and_how_many_O_each_metal_has)": "Ga at 1.89 Å (5 O), Zn at 2.11 Å (4 O), In at 2.18 Å (6 O), In at 2.20 Å (6 O)", "initial-state_shift_in_r²SCAN_eV": -0.32, "cross-section_in_Mb_at_every_0.5_eV_from_528_eV": {"r²SCAN, whole hole": "0.00 0.00 0.00 0.00 0.00 0.01 0.05 0.15 0.29 0.43 0.62 0.86 1.00 0.91 0.78 0.74 0.74 0.74 0.70 0.65 0.65 0.74 0.80 0.78 0.69 0.64 0.61 0.55 0.52 0.49 0.48 0.47 0.43 0.41 0.39 0.38 0.36 0.32 0.28 0.25 0.25"}, "peaks_in_eV_(and_Mb)": {"r²SCAN, whole hole": "534.0 (1.01), 539.2 (0.80)", "r²SCAN, half a hole": "534.1 (0.95), 536.6 (0.92), 539.1 (0.94)", "LAK, whole hole": "534.0 (0.93), 539.1 (0.74)"}, "edge_eV": {"r²SCAN, whole hole": 531.85, "r²SCAN, half a hole": 531.76, "LAK, whole hole": 531.83}, "mean_energy_eV": {"r²SCAN, whole hole": 538.7, "r²SCAN, half a hole": 539.0, "LAK, whole hole": 538.7}}, {"O": "atom 163", "neighbours_(and_how_many_O_each_metal_has)": "Ga at 1.83 Å (4 O), Zn at 1.90 Å (4 O), In at 2.17 Å (5 O)", "initial-state_shift_in_r²SCAN_eV": 0.16, "cross-section_in_Mb_at_every_0.5_eV_from_528_eV": {"r²SCAN, whole hole": "0.00 0.00 0.00 0.00 0.00 0.00 0.02 0.08 0.23 0.46 0.71 0.90 0.98 0.99 0.99 0.97 0.90 0.85 0.86 0.88 0.75 0.62 0.56 0.49 0.47 0.45 0.41 0.37 0.32 0.31 0.32 0.30 0.27 0.28 0.33 0.35 0.32 0.29 0.28 0.30 0.32"}, "peaks_in_eV_(and_Mb)": {"r²SCAN, whole hole": "535.0 (0.99), 537.3 (0.88), 545.4 (0.35)", "r²SCAN, half a hole": "535.6 (1.06), 537.3 (1.22), 544.9 (0.41)", "LAK, whole hole": "534.5 (0.98), 545.2 (0.33)"}, "edge_eV": {"r²SCAN, whole hole": 532.06, "r²SCAN, half a hole": 531.98, "LAK, whole hole": 532.0}, "mean_energy_eV": {"r²SCAN, whole hole": 538.19, "r²SCAN, half a hole": 538.49, "LAK, whole hole": 538.12}}, {"O": "atom 92", "neighbours_(and_how_many_O_each_metal_has)": "Zn at 1.91 Å (4 O), In at 2.09 Å (5 O), In at 2.18 Å (6 O), In at 2.27 Å (6 O)", "initial-state_shift_in_r²SCAN_eV": 0.27, "cross-section_in_Mb_at_every_0.5_eV_from_528_eV": {"r²SCAN, whole hole": "0.00 0.00 0.00 0.00 0.00 0.00 0.01 0.06 0.19 0.43 0.70 1.04 1.28 1.18 0.84 0.60 0.60 0.67 0.80 0.80 0.58 0.47 0.54 0.68 0.68 0.59 0.55 0.50 0.42 0.40 0.39 0.34 0.31 0.29 0.29 0.29 0.28 0.30 0.37 0.40 0.42"}, "peaks_in_eV_(and_Mb)": {"r²SCAN, whole hole": "534.1 (1.29), 537.2 (0.84), 539.7 (0.70)", "r²SCAN, half a hole": "534.3 (1.36), 537.1 (1.03), 539.6 (0.82)", "LAK, whole hole": "534.0 (1.29), 537.2 (0.75), 539.6 (0.68)"}, "edge_eV": {"r²SCAN, whole hole": 532.13, "r²SCAN, half a hole": 531.99, "LAK, whole hole": 532.05}, "mean_energy_eV": {"r²SCAN, whole hole": 538.47, "r²SCAN, half a hole": 538.68, "LAK, whole hole": 538.41}}, {"O": "atom 155", "neighbours_(and_how_many_O_each_metal_has)": "Ga at 1.87 Å (4 O), Ga at 1.96 Å (5 O), Ga at 2.02 Å (6 O), In at 2.21 Å (6 O)", "initial-state_shift_in_r²SCAN_eV": -0.26, "cross-section_in_Mb_at_every_0.5_eV_from_528_eV": {"r²SCAN, whole hole": "0.00 0.00 0.00 0.00 0.00 0.00 0.01 0.04 0.09 0.19 0.32 0.51 0.71 0.85 1.00 1.08 0.94 0.83 0.73 0.66 0.61 0.57 0.61 0.71 0.82 0.89 0.88 0.84 0.78 0.68 0.57 0.46 0.34 0.32 0.34 0.33 0.33 0.35 0.33 0.30 0.30"}, "peaks_in_eV_(and_Mb)": {"r²SCAN, whole hole": "535.4 (1.08), 540.6 (0.89)", "r²SCAN, half a hole": "535.8 (1.03), 541.3 (1.04), 546.1 (0.45)", "LAK, whole hole": "535.4 (1.06), 540.6 (0.84)"}, "edge_eV": {"r²SCAN, whole hole": 532.75, "r²SCAN, half a hole": 532.73, "LAK, whole hole": 532.77}, "mean_energy_eV": {"r²SCAN, whole hole": 539.22, "r²SCAN, half a hole": 539.61, "LAK, whole hole": 539.25}}, {"O": "atom 131", "neighbours_(and_how_many_O_each_metal_has)": "Ga at 1.91 Å (5 O), In at 2.16 Å (5 O), In at 2.17 Å (5 O), In at 2.22 Å (6 O)", "initial-state_shift_in_r²SCAN_eV": 0.25, "cross-section_in_Mb_at_every_0.5_eV_from_528_eV": {"r²SCAN, whole hole": "0.00 0.00 0.00 0.00 0.00 0.00 0.01 0.05 0.16 0.40 0.73 1.04 1.16 1.08 0.88 0.70 0.70 0.79 0.76 0.74 0.72 0.59 0.48 0.47 0.50 0.48 0.49 0.50 0.47 0.43 0.40 0.38 0.37 0.37 0.36 0.36 0.38 0.39 0.38 0.38 0.42"}, "peaks_in_eV_(and_Mb)": {"r²SCAN, whole hole": "534.0 (1.16), 536.6 (0.79), 541.4 (0.50)", "r²SCAN, half a hole": "534.3 (1.16), 537.5 (1.02), 541.1 (0.64), 546.0 (0.46)", "LAK, whole hole": "534.1 (1.12), 536.5 (0.74), 541.3 (0.48)"}, "edge_eV": {"r²SCAN, whole hole": 532.22, "r²SCAN, half a hole": 532.06, "LAK, whole hole": 532.21}, "mean_energy_eV": {"r²SCAN, whole hole": 538.66, "r²SCAN, half a hole": 538.81, "LAK, whole hole": 538.66}}], "mean_spectrum_of_those_atoms": {"cross-section_in_Mb_at_every_0.5_eV_from_528_eV": {"r²SCAN, whole hole": "0.00 0.00 0.00 0.00 0.00 0.01 0.04 0.11 0.23 0.41 0.62 0.82 0.94 0.95 0.91 0.87 0.81 0.79 0.79 0.76 0.69 0.64 0.62 0.62 0.60 0.56 0.54 0.50 0.47 0.44 0.40 0.36 0.34 0.34 0.34 0.34 0.34 0.34 0.34 0.34 0.35", "r²SCAN, half a hole": "0.00 0.00 0.00 0.00 0.01 0.03 0.07 0.15 0.26 0.40 0.56 0.72 0.87 0.93 0.92 0.90 0.92 0.96 0.99 0.96 0.88 0.81 0.78 0.76 0.73 0.71 0.69 0.65 0.61 0.56 0.50 0.45 0.42 0.42 0.41 0.41 0.41 0.40 0.38 0.38 0.39", "LAK, whole hole": "0.00 0.00 0.00 0.00 0.00 0.01 0.05 0.12 0.25 0.42 0.62 0.81 0.93 0.93 0.90 0.86 0.80 0.76 0.75 0.72 0.66 0.61 0.59 0.59 0.57 0.54 0.51 0.49 0.46 0.42 0.39 0.36 0.33 0.33 0.34 0.34 0.33 0.34 0.33 0.34 0.35"}, "peaks_in_eV_(and_Mb)": {"r²SCAN, whole hole": "534.2 (0.95)", "r²SCAN, half a hole": "534.6 (0.93), 537.0 (0.99)", "LAK, whole hole": "534.2 (0.94)"}, "edge_eV": {"r²SCAN, whole hole": 532.05, "r²SCAN, half a hole": 531.97, "LAK, whole hole": 532.01}, "mean_energy_eV": {"r²SCAN, whole hole": 538.6, "r²SCAN, half a hole": 538.88, "LAK, whole hole": 538.58}}, "run_times": ["r²SCAN ground state, with core levels and field gradients, in VASP (168 atoms): 1,881 s on 16 vCPUs (Intel Xeon).", "r²SCAN single point with a core hole, and its absorption at that density, in VASP, 8 runs (168 atoms): 1,939 to 2,610 s each on 16 vCPUs (AMD EPYC, Intel Xeon).", "r²SCAN single point with half a core hole, and its absorption at that density, in VASP, 8 runs (168 atoms): 1,997 to 2,600 s each on 16 vCPUs (AMD EPYC, Intel Xeon).", "LAK single point with a core hole, and its absorption at that density, in VASP, 8 runs (168 atoms): 1,865 to 4,065 s each on 16 vCPUs (AMD EPYC, Intel Xeon).", "LAK ground state, with core levels and field gradients, in VASP (168 atoms): 911 s on 16 vCPUs (AMD EPYC)."]}